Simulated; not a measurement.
{"formula": "HgIn2S4", "space_group": "Fd-3m", "property": "the gap's shift by zero-point motion and by warming, and its slope", "method": {"name": "the gap with temperature, starting from the crystal as relaxed in r²SCAN", "program": "VASP 6.6.1; our DFT code; the learned potential PET-OMAD; the learned potential PET-MAD", "settings": {"functional": "r2SCAN"}, "run_in": "r²SCAN", "by_quantity": ["band gap: r²SCAN's gap plus its shift to 300 K, by r²SCAN's harmonic phonons, and in part a learned potential's expansion of a structure that it relaxed and DFT didn't", "slope of the gap with temperature, zero-point shift of the gap: r²SCAN's harmonic phonons, and in part a learned potential's expansion of a structure that it relaxed and DFT didn't"], "in_general": "Second-order perturbation theory (Allen, Heine and Cardona, non-adiabatic) shifts the ground state's band edges by PBEsol's or r²SCAN's harmonic phonons, corrected for long polar waves. Thermal expansion comes from a learned potential, which relaxes the crystal itself, and its effect from the ground state's method. Anharmonicity, spin–orbit coupling and excitons are omitted. PBE's zero-point shifts mostly lie within 25% of measured ones (Miglio and others, 2020), and slopes are usually too gentle. A run that names no functional takes r²SCAN where the tool allows that for the crystal, and otherwise PBEsol. In our tests on 15 crystals, r²SCAN's zero-point shifts were 40% over measured ones at the median. PBEsol's shifts are ABINIT's or Quantum ESPRESSO 7.5's, with our own pseudopotentials. r²SCAN's are VASP's, from displaced supercells. Our scripts join the sums and work out α, the expansion, supercells' force constants and, outside ABINIT, the longest waves."}, "caution": "Some of these results are doubtful; see the notes after them.", "structure": {"origin_choice": 2, "cell": {"a": 10.943}, "sites": [["Hg", "8a", 0.125, 0.125, 0.125], ["In", "16d", 0.5, 0.5, 0.5], ["S", "32e", 0.2601, 0.2601, 0.2601]], "relaxed_in": "r²SCAN", "starting_structure": "a measured one from the Crystallography Open Database"}, "values": {"zero-point_shift_of_the_gap_with_r²SCAN's_phonons_in_meV": -130, "shift_of_the_gap_at_300_K_from_the_static_crystal's_with_r²SCAN's_phonons_in_meV": -226, "change_of_the_gap_with_temperature_near_300_K_with_r²SCAN's_phonons_in_meV/K": -0.486, "change_of_the_gap_with_temperature_near_300_K_at_a_fixed_lattice_with_r²SCAN's_phonons_in_meV/K": -0.269, "zero-point_shift_of_the_gap_at_a_fixed_lattice_with_r²SCAN's_phonons_in_meV": -102, "shift_of_the_gap_at_300_K_at_a_fixed_lattice_with_r²SCAN's_phonons_in_meV": -150, "band_gap_at_300_K_with_r²SCAN's_phonons_in_eV": 0.71, "Fröhlich_coupling_α_of_the_more_strongly_coupled_carrier_with_r²SCAN's_phonons": 1.8}, "notes_on_the_results": {"notes": ["The gap with temperature, by the non-adiabatic theory of Allen, Heine and Cardona in VASP, with r²SCAN's electrons and harmonic phonons in the ground state's own cell. Between the ground state's band edges this calculation has a gap of 0.92 eV.", "At a fixed lattice, zero-point motion moves the valence edge (at a point near k = (0.56, 0.56, 0)) by +74 meV and the conduction edge (at Γ) by −28, and so the gap by −102. At 300 K these are +130, −20 and −150 meV.", "For comparison, the long-range field of polar phonons alone would bind a hole by 50 meV (α = 1.8, with ⟨√m⟩² = 1.1 electron masses), and an electron by 14 meV (α = 0.52, with ⟨√m⟩² = 0.09 electron masses). That is Fröhlich's αħω, with ε∞ = 7.7, ε₀ = 18.0 and a mean polar phonon of 28 meV. The Born charges and ε∞ are by perturbation theory in our DFT code, with r²SCAN.", "The phonons' mean energy is 22 meV. The atoms' root mean square displacements along one axis at 0 and 300 K are, in pm: S 5.1 and 10.0; In 4.2 and 11.4; Hg 4.3 and 13.8.", "The thermal expansion is by the quasi-harmonic approximation to first order, in the learned potential PET-OMAD, on a structure that the potential relaxed and DFT didn't. Put on the ground state's own cell, it changes the volume by +0.52% at 0 K and +1.43% at 300 K. In r²SCAN that moves the gap by −28 and −76 meV, with a slope of −0.217 meV/K near 300 K. A second learned potential, PET-MAD, gives its own expansion, likewise of a structure that it relaxed, by which the gap in r²SCAN moves by −25 and −55 meV, with a slope of −0.150 meV/K. Such potentials' expansions are typically 10 to 20% off measurement.", "In all, the gap lies −130 meV from the static crystal's at 0 K, and −226 meV at 300 K. Near 300 K it changes by −0.486 meV/K: −0.269 by vibrations and −0.217 by expansion. With r²SCAN's static gap of 0.93 eV, that leaves 0.71 eV at 300 K.", "The phonons were calculated in one supercell, of 56 atoms and with one wave vector for its electrons, and interpolated to a mesh of 10×10×10, with a correction for longer polar waves. Halving that mesh moves the shifts at 0 and 300 K by 30 and 16 meV, and the slope by 0.07 meV/K, so they are rough. The sum's broadening, of 20 meV, makes the polar phonons' part of the slope a tenth or two too steep. The valence edge's shift was taken 0.12 Å⁻¹ from it, at the nearest point that the sums' meshes hold, which makes it less sure. Spin–orbit coupling is left out, which with Hg can change an edge and its shift."], "on_the_method": {"caveats": ["The phonons were calculated in one supercell, of 56 atoms and with one wave vector for its electrons, and interpolated to a mesh of 10×10×10, with a correction for longer polar waves. Halving that mesh moves the shifts at 0 and 300 K by 30 and 16 meV, and the slope by 0.07 meV/K, so they are rough.", "A second learned potential, PET-MAD, gives its own expansion, likewise of a structure that it relaxed, by which the gap in r²SCAN moves by −25 and −55 meV, with a slope of −0.150 meV/K. Such potentials' expansions are typically 10 to 20% off measurement."]}}, "run_times": {"this_calculation": ["Our DFT code, r²SCAN single point, 8 runs (14 atoms): from 12 s (4×4×4 k-mesh) to 13 s (5×5×5 k-mesh) on 4 vCPUs (Intel Xeon), summing to 1.7 min.", "Our DFT code, r²SCAN DFPT permittivity and Born charges with their ground state (14 atoms, 4×4×4 k-mesh, 7×7×7 k-mesh for the density and further k-points of its own for the field's response): 56 s on 16 vCPUs (Intel Xeon).", "The learned potential PET-OMAD, relaxation, and quasi-harmonic phonons in supercells (14-atom unit cell): 50 s on 4 vCPUs (AMD EPYC).", "Our DFT code, r²SCAN single point with band energies, 8 runs (14 atoms, 4×4×4 k-mesh): from 9 s (bands at 1 k-point) to 15 s (bands at 10 k-points) on 4 vCPUs (Intel Xeon), summing to 1.8 min.", "The learned potential PET-MAD, relaxation, and quasi-harmonic phonons in supercells (14-atom unit cell): 72 s on 4 vCPUs (AMD EPYC)."]}}